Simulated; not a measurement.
{"material": "amorphous SiO₂/largely crystalline HfO₂ with an oxide layer of 50% In and 50% Th", "family": "dipole layers between amorphous silica and largely crystalline hafnia", "design": {"dopant": "Th", "codopant": "In", "share": 50}, "added_cations_1e14_per_cm2": {"In": 3.63, "Th": 3.63}, "method": "Learned potentials made this structure. NEP89 quenched the two films, and PET-MAD relaxed them, and then, with every mass set to 25 u, melted the middle of the stack at 5000 K, held it at 3200 K for 4.5 ps, cooled it to 1400 K in 9 ps and then to 100 K, and relaxed it. r²SCAN at 500 eV (PAW, Γ point, dipole correction) then relaxed it for up to 12 steps, towards 0.12 eV/Å. Atoms tagged 0 stayed where the potentials put them, and those tagged 2 moved as one body. The undoped stacks' and crystalline oxides' values were calculated beforehand in the DFT code, with the same PAW files. A threshold shift is the vacuum step of a blank, which is the same stack with a layer of HfO₂, less this stack's.", "check_against_measurements": "This method missed its check: for six elements, differences between mean shifts were 0.32 V off, where 0.25 was allowed and predicting no change gives 0.44. That supports a large change's direction, and not its size. The other quantities are unchecked. No measured shift was compared for In. No measured shift was compared for Th.", "limits": "There is no silicon channel, gate metal or fixed charge, and the layer was put at the interface by hand. The potentials have no explicit long-range electrostatics. PET-MAD's energies favour large dipoles more than r²SCAN's do, so it probably exaggerates differences between layers. The slab's free faces can set its gap. The melt's height is fixed by an assumed volume for each oxide, which the added thickness mostly repeats.", "note": "This is one small glass. Its step scatters from glass to glass by 0.6 to 1.2 V, depending on the layer, so only the mean of many is a prediction. A state's shares are as the DFT code divides it among the atoms, and another division would give other shares.", "zero_of_the_shifts": "The blank only adds HfO₂ to HfO₂, which should shift nothing, yet its vacuum step lies 0.26 ± 0.05 V from that of the stack with no layer, for an unknown cause. So the zero of these shifts is unsure by about that much, and those from the blank were mostly more negative than the measured ones. This layer's mean shift is negative from the blank and positive from the stack with no layer, so the calculation doesn't show which way it moves a threshold.", "threshold_shift_of_all_cells_V": {"mean": -0.2, "standard_error": 0.065, "cells": 126, "mean_from_the_stack_with_no_layer": 0.063}, "r2SCAN": {"vacuum_step_hafnia_less_silica_eV": -1.425, "slab_gap_eV": 2.869, "highest_filled_state_shares": {"O": 0.94, "Si": 0.0, "Hf": 0.05, "Th": 0.0, "In": 0.0}, "lowest_empty_state_shares": {"O": 0.49, "Si": 0.0, "Hf": 0.1, "Th": 0.0, "In": 0.41}, "threshold_shift_V": -0.252, "largest_force_left_eV_per_angstrom": 0.096, "dopants": {"In": {"effective_coordination_number": 4.05, "oxygen_bond_angstrom": 2.078, "share_of_its_oxygens_on_Si": 0.35, "share_of_its_oxygens_on_Hf": 0.71}, "Th": {"effective_coordination_number": 5.9, "oxygen_bond_angstrom": 2.374, "share_of_its_oxygens_on_Si": 0.42, "share_of_its_oxygens_on_Hf": 0.53}}, "Si_O_Si_bridges": 41, "oxygens_on_one_Si": 14, "O_O_bonds": 0}, "structure_from_the_learned_potentials": {"cell_angstrom": [10.5, 10.5, 29.0], "elements": "O O O O Si O O Si Si Si O O Si O O O O Si Si O O O O O Si Si O Si O O O O O Si Si Si O Si Si Si Si O O O O O O Si O O O O O O O O O O Si Si Si O O Si O O Si O O O Si O O O Hf O O Hf O O O Hf O O Hf O Hf Hf O O O O Hf Hf Hf O O O Hf Hf O O O O O O O Hf Hf Hf Hf O O Hf Hf O O O O Hf O O Hf Hf O Hf O Hf O O O Hf O O O O O O Hf O O O O O Th Th O O Th O O O Th O In O In O In O In O O O O O", "tags": "0100101111100111011011101001101010000000011100100110101000010000011011102121121212222122211211122112222222111111122211111211211212121212222212111111111111111111111111", "positions_angstrom": [[6.782, 2.084, 7.245], [10.109, 8.146, 10.155], [2.41, 1.189, 8.042], [6.141, 0.869, 5.006], [0.749, 7.37, 11.021], [6.708, 7.78, 6.274], [5.291, 7.859, 11.62], [9.091, 2.473, 10.942], [10.211, 5.066, 9.555], [6.765, 8.555, 11.888], [3.769, 3.304, 9.342], [4.824, 8.987, 5.126], [7.979, 6.825, 6.692], [2.982, 8.797, 14.889], [7.562, 8.166, 10.498], [0.926, 5.912, 10.304], [10.348, 5.186, 7.927], [3.743, 1.638, 9.189], [8.7, 7.464, 9.623], [9.706, 1.882, 7.648], [2.634, 1.336, 20.263], [7.357, 7.814, 13.228], [8.848, 5.879, 9.98], [5.014, 4.557, 7.442], [3.924, 10.037, 15.277], [10.426, 5.354, 6.312], [1.465, 5.712, 5.86], [1.832, 1.319, 15.844], [2.074, 9.321, 9.092], [2.702, 5.34, 8.138], [10.073, 3.586, 10.213], [10.083, 3.88, 5.755], [9.364, 1.947, 12.457], [9.359, 0.531, 8.482], [7.016, 2.098, 5.632], [4.957, 0.007, 5.734], [5.346, 5.989, 5.184], [6.513, 0.741, 8.102], [1.21, 9.049, 7.766], [5.143, 7.518, 5.794], [9.977, 2.309, 6.101], [6.791, 10.146, 12.138], [0.979, 0.082, 11.441], [6.196, 3.313, 13.463], [9.336, 6.486, 5.816], [7.905, 10.429, 8.121], [3.244, 0.638, 10.435], [2.366, 6.455, 7.011], [0.948, 1.643, 5.766], [5.884, 2.189, 15.973], [5.398, 1.278, 9.228], [7.331, 5.355, 6.881], [2.108, 8.31, 11.303], [8.602, 1.874, 5.292], [6.218, 5.365, 11.805], [1.222, 7.476, 7.556], [6.362, 3.542, 5.232], [3.753, 7.246, 6.657], [2.174, 0.802, 6.446], [4.964, 6.273, 11.362], [5.979, 4.816, 6.162], [10.334, 9.829, 8.041], [5.356, 10.391, 7.331], [4.13, 4.898, 8.759], [1.809, 9.721, 6.418], [4.763, 5.944, 9.768], [7.14, 4.184, 12.402], [3.577, 0.885, 5.626], [9.168, 1.131, 9.989], [7.618, 3.173, 11.176], [2.147, 9.912, 10.586], [8.545, 7.534, 8.012], [7.709, 5.525, 22.168], [5.331, 9.877, 14.48], [2.457, 6.644, 22.465], [1.94, 3.583, 19.356], [10.135, 1.437, 17.657], [9.459, 1.392, 22.466], [9.834, 6.738, 20.204], [7.707, 8.051, 21.976], [6.105, 6.701, 20.315], [4.207, 4.06, 23.565], [4.199, 2.804, 21.982], [5.958, 8.017, 23.928], [2.457, 1.395, 22.466], [0.358, 6.511, 15.297], [5.959, 6.643, 22.46], [4.207, 9.31, 23.563], [2.46, 5.21, 23.995], [8.914, 10.116, 14.265], [9.805, 3.573, 19.682], [0.704, 8.05, 21.979], [3.028, 10.349, 18.711], [1.139, 4.794, 16.147], [4.017, 2.883, 19.836], [5.961, 5.209, 23.988], [0.706, 2.801, 21.984], [6.141, 9.961, 19.144], [7.88, 2.631, 19.895], [5.958, 1.393, 22.465], [9.458, 2.765, 23.936], [2.455, 8.017, 23.934], [5.958, 10.457, 23.991], [2.459, 10.459, 23.992], [4.207, 0.278, 22.172], [7.707, 2.801, 21.98], [5.936, 2.164, 20.341], [7.885, 3.409, 16.702], [6.268, 5.737, 18.562], [0.526, 1.751, 19.36], [9.526, 6.935, 17.053], [4.506, 4.777, 19.131], [7.741, 7.206, 18.142], [0.707, 9.306, 23.563], [7.708, 9.305, 23.561], [9.458, 10.456, 23.993], [2.035, 0.671, 17.3], [7.593, 1.817, 18.047], [2.709, 8.333, 18.665], [9.353, 0.134, 16.309], [4.972, 7.016, 17.591], [7.708, 0.276, 22.174], [3.225, 6.35, 18.436], [6.007, 0.683, 17.54], [9.457, 8.014, 23.931], [0.605, 5.03, 19.898], [3.025, 5.162, 16.85], [7.709, 4.059, 23.561], [7.518, 4.224, 18.725], [9.457, 5.208, 23.99], [0.623, 0.525, 15.108], [0.708, 4.058, 23.567], [1.054, 10.188, 19.46], [5.957, 2.768, 23.933], [4.797, 6.366, 14.706], [0.708, 0.274, 22.173], [0.71, 5.523, 22.174], [2.456, 2.768, 23.938], [9.46, 6.642, 22.461], [4.199, 8.053, 21.978], [9.333, 1.241, 20.371], [4.207, 5.527, 22.173], [4.404, 9.893, 16.856], [2.241, 6.348, 20.301], [2.501, 6.941, 13.737], [6.182, 7.867, 15.651], [7.295, 10.052, 16.354], [1.585, 2.876, 15.942], [4.621, 4.177, 15.185], [2.382, 4.873, 14.453], [8.411, 4.775, 13.195], [0.85, 6.008, 18.028], [7.054, 0.997, 13.926], [0.291, 7.142, 12.58], [9.071, 6.621, 13.674], [3.213, 0.992, 14.998], [10.448, 0.343, 13.108], [9.917, 8.846, 17.167], [0.84, 8.216, 19.83], [4.317, 1.571, 18.36], [7.154, 8.427, 19.88], [3.619, 5.923, 12.152], [8.514, 1.966, 15.449], [8.224, 7.025, 15.547], [9.518, 4.612, 16.646], [6.388, 4.845, 16.471]]}, "structure_after_r2SCAN": {"cell_angstrom": [10.5, 10.5, 29.0], "elements": "O O O O Si O O Si Si Si O O Si O O O O Si Si O O O O O Si Si O Si O O O O O Si Si Si O Si Si Si Si O O O O O O Si O O O O O O O O O O Si Si Si O O Si O O Si O O O Si O O O Hf O O Hf O O O Hf O O Hf O Hf Hf O O O O Hf Hf Hf O O O Hf Hf O O O O O O O Hf Hf Hf Hf O O Hf Hf O O O O Hf O O Hf Hf O Hf O Hf O O O Hf O O O O O O Hf O O O O O Th Th O O Th O O O Th O In O In O In O In O O O O O", "tags": "0100101111100111011011101001101010000000011100100110101000010000011011102121121212222122211211122112222222111111122211111211211212121212222212111111111111111111111111", "positions_angstrom": [[6.782, 2.084, 7.245], [10.198, 8.11, 10.139], [2.41, 1.189, 8.042], [6.141, 0.869, 5.006], [0.887, 7.358, 10.969], [6.708, 7.78, 6.274], [5.35, 7.816, 11.569], [9.203, 2.461, 10.883], [10.3, 5.051, 9.548], [6.811, 8.538, 11.802], [3.772, 3.311, 9.344], [4.824, 8.987, 5.126], [7.979, 6.825, 6.692], [3.253, 8.661, 14.848], [7.625, 8.121, 10.447], [1.032, 5.898, 10.253], [10.348, 5.186, 7.927], [3.762, 1.648, 9.177], [8.785, 7.436, 9.604], [9.706, 1.882, 7.648], [3.14, 1.082, 20.085], [7.434, 7.778, 13.119], [8.944, 5.862, 10.01], [5.014, 4.557, 7.442], [4.273, 9.839, 15.191], [10.426, 5.354, 6.312], [1.465, 5.712, 5.86], [2.19, 1.114, 15.742], [2.147, 9.312, 9.034], [2.702, 5.34, 8.138], [10.21, 3.562, 10.183], [10.083, 3.88, 5.755], [9.478, 1.965, 12.404], [9.359, 0.531, 8.482], [7.016, 2.098, 5.632], [4.957, 0.007, 5.734], [5.346, 5.989, 5.184], [6.513, 0.741, 8.102], [1.21, 9.049, 7.766], [5.143, 7.518, 5.794], [9.977, 2.309, 6.101], [6.877, 10.122, 12.008], [1.023, 0.048, 11.324], [6.366, 3.179, 13.304], [9.336, 6.486, 5.816], [7.905, 10.429, 8.121], [3.313, 0.625, 10.413], [2.366, 6.455, 7.011], [0.948, 1.643, 5.766], [6.342, 2.006, 15.839], [5.416, 1.305, 9.218], [7.331, 5.355, 6.881], [2.232, 8.31, 11.236], [8.602, 1.874, 5.292], [6.283, 5.299, 11.704], [1.222, 7.476, 7.556], [6.362, 3.542, 5.232], [3.753, 7.246, 6.657], [2.174, 0.802, 6.446], [5.04, 6.234, 11.273], [5.979, 4.816, 6.162], [10.334, 9.829, 8.041], [5.356, 10.391, 7.331], [4.13, 4.898, 8.759], [1.809, 9.721, 6.418], [4.847, 5.977, 9.673], [7.229, 4.104, 12.24], [3.577, 0.885, 5.626], [9.241, 1.096, 9.988], [7.72, 3.146, 10.997], [2.23, 9.893, 10.526], [8.545, 7.534, 8.012], [8.225, 5.254, 21.96], [5.652, 9.646, 14.374], [2.974, 6.373, 22.256], [2.411, 3.323, 19.161], [10.599, 1.242, 17.461], [9.976, 1.121, 22.258], [10.283, 6.489, 20.059], [8.223, 7.78, 21.768], [6.622, 6.43, 20.12], [4.724, 3.789, 23.356], [4.715, 2.532, 21.773], [6.474, 7.745, 23.719], [2.973, 1.124, 22.258], [0.957, 6.414, 15.285], [6.476, 6.371, 22.251], [4.723, 9.038, 23.354], [2.976, 4.939, 23.786], [9.198, 9.968, 14.113], [10.264, 3.333, 19.494], [1.221, 7.779, 21.77], [3.483, 10.092, 18.548], [1.542, 4.581, 16.023], [4.51, 2.63, 19.649], [6.477, 4.937, 23.78], [1.222, 2.53, 21.775], [6.707, 9.659, 18.954], [8.393, 2.337, 19.673], [6.475, 1.122, 22.256], [9.975, 2.494, 23.728], [2.971, 7.746, 23.726], [6.474, 10.186, 23.783], [2.975, 10.188, 23.784], [4.723, 0.007, 21.964], [8.223, 2.53, 21.772], [6.443, 1.862, 20.112], [8.289, 3.226, 16.496], [6.733, 5.474, 18.359], [1.037, 1.497, 19.132], [9.983, 6.76, 16.774], [4.985, 4.516, 18.952], [8.199, 6.922, 17.897], [1.224, 9.035, 23.355], [8.225, 9.034, 23.353], [9.975, 10.184, 23.785], [2.464, 0.549, 17.227], [8.13, 1.519, 17.812], [3.136, 8.081, 18.477], [9.688, -0.035, 16.184], [5.41, 6.787, 17.461], [8.225, 0.005, 21.966], [3.687, 6.103, 18.284], [6.475, 0.456, 17.45], [9.973, 7.743, 23.722], [1.075, 4.76, 19.732], [3.446, 4.888, 16.738], [8.226, 3.788, 23.353], [7.948, 3.921, 18.503], [9.973, 4.937, 23.782], [0.988, 0.307, 14.999], [1.225, 3.786, 23.359], [1.533, 9.937, 19.299], [6.473, 2.497, 23.724], [5.071, 6.231, 14.576], [1.225, 0.003, 21.965], [1.226, 5.252, 21.966], [2.973, 2.496, 23.73], [9.976, 6.371, 22.253], [4.716, 7.782, 21.77], [9.846, 0.971, 20.16], [4.723, 5.256, 21.965], [4.804, 9.672, 16.754], [2.742, 6.071, 20.126], [2.725, 6.815, 13.712], [6.545, 7.664, 15.524], [7.644, 9.848, 16.162], [1.947, 2.667, 15.772], [4.943, 4.033, 15.061], [2.751, 4.676, 14.339], [8.503, 4.707, 13.019], [1.26, 5.764, 17.902], [7.324, 0.855, 13.856], [0.465, 7.096, 12.534], [9.13, 6.588, 13.292], [3.594, 0.807, 14.921], [10.656, 0.414, 13.051], [10.279, 8.685, 17.052], [1.265, 7.956, 19.606], [4.774, 1.332, 18.182], [7.75, 8.111, 19.663], [3.682, 5.839, 11.997], [8.941, 1.798, 15.256], [8.692, 6.93, 15.272], [9.914, 4.461, 16.404], [6.818, 4.702, 16.266]]}, "run_times": ["melt and quench of 2 cells with the learned potential PET-MAD, 64 runs (166 atoms): 2,127 to 7,478 s each on 4 vCPUs (AMD EPYC, Intel Xeon).", "r²SCAN relaxation, 128 runs (166 atoms): 109 to 1,569 s each on 16 vCPUs (AMD EPYC, Intel Xeon).", "HSE06 single point, 4 runs (166 atoms): 486 to 1,029 s each on 16 vCPUs (AMD EPYC, Intel Xeon)."]}